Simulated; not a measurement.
{"formula": "Fe3O4", "space_group": "Imma", "property": "the phonon spectrum, its stability, and the vibrational entropy and zero-point energy", "method": {"name": "harmonic phonons, starting from the crystal as relaxed in r²SCAN+U (U = 2.5 eV on Fe)", "program": "dft", "settings": {"functional": "r2SCAN+U"}, "run_in": "r²SCAN+U", "as_run": ["The LO–TO splitting is from Born charges and ε∞ found by perturbation theory with PBEsol+U, on the crystal as relaxed in that, with a U of 3.5 eV on Fe."], "by_quantity": ["highest phonon at Γ without LO–TO splitting: r²SCAN+U, harmonic"], "in_general": "Force constants come from frozen waves, after relaxing the crystal again if the functional is another, and the LO–TO splitting from Born charges. Anharmonicity is left out, so a structure that heat keeps stable can have imaginary modes. Soft modes depend strongly on the cell, and therefore on the functional. Nine in ten simple crystals' entropies lie within 6% of measured ones (76 tests; CRC Handbook; Robie and Hemingway, 1995). The DFT code gives the forces and Born charges. Our own scripts find the force constants and frequencies at the calculated wavevectors. phonopy interpolates between them, and the scripts sum over its modes."}, "notes": ["Dispersion: every mode's frequency in cm⁻¹ along three lines from Γ, in the reciprocal axes of the conventional cell, up to the wave that doubles the primitive cell. A point with * is interpolated. At ζ = 0 the modes have the field of a long wave along that line."], "caution": "Some of these results are doubtful; see the notes after them.", "structure": {"cell": {"a": 5.914, "b": 5.979, "c": 8.506}, "sites": [["Fe", "4a", 0, 0, 0], ["Fe", "4c", 0.25, 0.25, 0.25], ["Fe", "4e", 0, 0.25, 0.6309], ["O", "8h", 0, 0.0041, 0.2382], ["O", "8i", 0.2358, 0.25, 0.9982]], "relaxed_in": "r²SCAN+U (U = 2.5 eV on Fe)", "starting_structure": "a measured one from the Crystallography Open Database"}, "values": {"has_no_imaginary_phonon_by_r²SCAN+U": false, "lowest_optical_phonon_at_Γ_(negative_if_imaginary)_by_r²SCAN+U_in_cm⁻¹": -290, "highest_phonon_at_Γ_without_the_LO_shift_by_r²SCAN+U_in_cm⁻¹": 681, "lowest_phonon_among_the_waves_that_double_the_cell_(negative_if_imaginary)_by_r²SCAN+U_in_cm⁻¹": -1022, "most_imaginary_phonon_(negative_or_0_if_there_is_none)_by_r²SCAN+U_in_cm⁻¹": -1022, "top_of_the_phonon_spectrum_by_r²SCAN+U_in_cm⁻¹": 700, "mean_phonon_frequency_by_r²SCAN+U_in_cm⁻¹": null, "ratio_of_the_lowest_phonon_gap's_upper_edge_to_its_lower_(1_if_there_is_no_gap)_by_r²SCAN+U": null, "zero-point_energy_by_r²SCAN+U_in_meV_per_atom": null, "vibrational_entropy_at_298_K_by_r²SCAN+U_in_J/(K·mol_of_atoms)": null, "harmonic_heat_capacity_at_298_K_by_r²SCAN+U_in_J/(K·mol_of_atoms)": null}, "notes_on_the_results": {"notes": ["Harmonic phonons with r²SCAN+U, by frozen waves at 5 distinct wavevectors, interpolated by phonopy from a superlattice that is at least 11 Å across. The LO–TO splitting is from Born charges and ε∞ found by perturbation theory with PBEsol+U, on the crystal as relaxed in that, with a U of 3.5 eV on Fe.", "Stability: there are imaginary modes at 5 of the 5 wavevectors that were calculated. The lowest mode is 1022i cm⁻¹ at the zone-boundary point q = (0, 0, 1). It has 64% of its kinetic energy on O and 36% on Fe. O moves furthest. So the crystal would distort at 0 K, unless zero-point motion prevents it. Heat can make such a structure stable, which harmonic phonons can't show. But the noise in the force constants is put at 1.50 eV/Å², far above the usual. With a U that can mean that the slightest shifts rearrange the electrons, so that the forces aren't proportional to them. The size of that frequency then means little. Here q is in the reciprocal axes of the conventional cell.", "At Γ the optical modes are at 290i, 202i, 140, 141, 144, 159, 170, 194, 211, 212, 213, 217, 217, 297, 306, 313, 323, 326, 337, 345, 346, 351, 359, 368, 370, 385, 420, 452, 454, 463, 463, 524, 525, 544, 557, 567, 571, 666 and 681 cm⁻¹. That is without the field of a longitudinal wave, which raises no mode above the highest. The whole spectrum's top is 700 cm⁻¹.", "On the zone's boundary, where a wave doubles the cell, the lowest mode at each point is 1022i cm⁻¹ at q = (0, 0, 1), 633i cm⁻¹ at q = (1/2, 0, 1/2), 390i cm⁻¹ at q = (0, 1/2, 1/2) and 282i cm⁻¹ at q = (1/2, 1/2, 0).", "The following don't count as values, since they need every mode to be real. With every imaginary mode, which is 5.4% of all, taken as a real one of the same size, the sums over the zone give a mean frequency of 353 cm⁻¹, a zero-point energy of 65.7 meV per atom, and at 298 K an entropy of 18.1 and a heat capacity of 19.3 J/(K·mol of atoms).", "Along (ζ, 0, 0), ζ = 0: 290i, 202i, 0 (×3), 140, 141, 144, 159, 171, 194, 211, 212, 213, 217, 217, 297, 306, 313, 326, 337, 342, 345, 351, 358, 359, 368, 385, 399, 420, 452, 454, 463, 463, 525, 544, 557, 567, 571, 620, 666, 681; ζ = 1/2*: 587i, 392i, 56, 98, 141, 142, 148, 158, 176, 178, 192, 199, 218, 226, 245, 278, 294, 296, 297, 313, 323, 325, 335, 349, 373, 376, 380, 390, 434, 438, 444, 449, 454, 491, 518, 540, 549, 575, 588, 638, 660, 675; ζ = 1: 1022i, 498i, 119, 121, 126, 128, 176, 177, 178, 189, 193, 217, 227, 236, 243, 253, 289, 302, 302, 311, 315, 319, 329, 365, 372, 380, 386, 414, 420, 426, 438, 458, 462, 481, 501, 522, 526, 584, 631, 637, 654, 659.", "Along (0, ζ, 0), ζ = 0: 290i, 202i, 0 (×3), 141, 143, 144, 166, 170, 194, 211, 212, 213, 217, 217, 297, 313, 323, 326, 337, 345, 346, 347, 359, 368, 370, 381, 408, 420, 452, 454, 463, 463, 524, 525, 544, 557, 571, 658, 666, 681; ζ = 1/2*: 517i, 386i, 98, 126, 130, 131, 141, 170, 177, 179, 187, 209, 216, 266, 269, 282, 291, 297, 298, 318, 320, 321, 322, 351, 353, 360, 370, 420, 427, 433, 440, 475, 478, 486, 523, 534, 543, 549, 609, 658, 662, 700; ζ = 1: 1022i, 498i, 119, 121, 126, 128, 176, 177, 178, 189, 193, 217, 227, 236, 243, 253, 289, 302, 302, 311, 315, 319, 329, 365, 372, 380, 386, 414, 420, 426, 438, 458, 462, 481, 501, 522, 526, 584, 631, 637, 654, 659.", "Along (0, 0, ζ), ζ = 0: 290i, 202i, 0 (×3), 140, 141, 144, 159, 170, 194, 211, 212, 213, 217, 220, 297, 306, 313, 323, 326, 338, 346, 351, 359, 359, 370, 385, 420, 421, 452, 454, 463, 468, 524, 525, 544, 567, 571, 635, 669, 681; ζ = 1/2*: 755i, 420i, 76i, 66, 79, 132, 140, 160, 164, 184, 188, 208 (×2), 208, 221, 260, 306, 308, 312, 320, 327, 335, 339, 347, 356, 370, 387, 393, 419, 444, 450, 452, 462, 502, 521, 522, 538, 579, 600, 632, 655, 684; ζ = 1: 1022i, 498i, 119, 121, 126, 128, 176, 177, 178, 189, 193, 217, 227, 236, 243, 253, 289, 302, 302, 311, 315, 319, 329, 365, 372, 380, 386, 414, 420, 426, 438, 458, 462, 481, 501, 522, 526, 584, 631, 637, 654, 659."], "on_the_method": {"caveats": ["Stability: there are imaginary modes at 5 of the 5 wavevectors that were calculated.", "The following don't count as values, since they need every mode to be real. With every imaginary mode, which is 5.4% of all, taken as a real one of the same size, the sums over the zone give a mean frequency of 353 cm⁻¹, a zero-point energy of 65.7 meV per atom, and at 298 K an entropy of 18.1 and a heat capacity of 19.3 J/(K·mol of atoms)."]}}, "run_times": {"this_calculation": ["r²SCAN+U single point, 58 runs (spin-polarised): from 19 s (14 atoms, 384 k-points) to 23 min (28 atoms, 192 k-points) on 16 vCPUs, summing to 7.4 h.", "r²SCAN+U single point, 7 runs (28 atoms, 192 k-points, spin-polarised): 4.8 to 10 min each on 32 vCPUs (AMD EPYC), summing to 60 min.", "r²SCAN+U single point, with its SCF unconverged, 5 runs (28 atoms, 192 k-points, spin-polarised): 13 to 38 min each on 16 vCPUs, summing to 2.1 h.", "PBEsol+U single point, 5 runs (14 atoms, spin-polarised): from 13 s (48 k-points, light settings) to 2.7 min (384 k-points) on 4 vCPUs (Intel Xeon), summing to 4.3 min.", "PBEsol+U search for the lowest filling of the orbitals, 2 runs (14 atoms, 16 k-points, spin-polarised, light settings): 4 to 70 s each on 4 vCPUs.", "PBEsol+U relaxation, 2 runs (14 atoms, spin-polarised): 18 s (300 k-points, 2 steps) and 41 s (5×5×5 k-mesh, 10 steps) on 16 vCPUs (AMD EPYC).", "PBEsol+U single point with band energies (14 atoms, 300 k-points, bands at 154 k-points, spin-polarised): 16 s on 16 vCPUs (AMD EPYC).", "PBEsol+U single point with band energies (14 atoms, 300 k-points, bands at 16 k-points, spin-polarised): 59 s on 4 vCPUs (Intel Xeon).", "PBEsol+U DFPT permittivity and Born charges with their ground state (14 atoms, 300 k-points, 1,200-point k-mesh for the field's response in a reduced basis, spin-polarised): 6.6 min on 16 vCPUs (AMD EPYC).", "phonopy, phonon spectrum and thermal properties from given force constants (14 atoms): 12 s on 4 vCPUs (Intel Xeon).", "phonopy, phonon dispersion from given force constants (14 atoms): 2 s on 4 vCPUs (Intel Xeon).", "Together these used 186 vCPU-hours."]}}